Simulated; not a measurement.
{"formula": "KGaSb4", "space_group": "Pnma", "property": "refractive index and optical absorption", "method": {"name": "r²SCAN+rVV10 by independent particles, moved to HSE06's gap, without excitons, local fields, phonons or spin–orbit coupling", "program": "dft", "known_error": "In our tests on 54 crystals with direct gaps over 1.2 eV, it missed the refractive index measured below the gap by 3% on average, while Abbe numbers were about a quarter too high, and absorption near the edge was often only half the measured."}, "notes": ["If p, d or f levels of Sb form a band edge, spin–orbit coupling mixes them, which can brighten a weak or forbidden transition, though not one that parity forbids, and can shrink the spread between polarisations.", "The remaining notes are on the crystal's structure and ground state.", "Without spin–orbit coupling, a narrow gap in r²SCAN+rVV10 of a compound of Sb, Te, Hg or Tl can be too wide as well as too narrow."], "caution": "Some of these results are doubtful; see the notes after them.", "values": {"refractive_index_at_long_wavelengths": 3.53, "electronic_permittivity": 12.5, "refractive_index_at_589_nm": 4.46, "refractive_index_at_589_nm_by_polarisation": {"along a": 4.24, "along b": 4.95, "along c": 4.14}, "birefringence_at_long_wavelengths": 0.356, "birefringence_at_589_nm": 0.813, "abbe_number": null, "onset_of_direct_absorption_at_1_per_μm_eV": 0.9, "onset_above_band_gap_eV": 0.14, "onset_of_direct_absorption_at_10_per_μm_eV": 1.98, "direct_absorption_at_589_nm_per_μm": 17, "efficiency_of_an_ideal_solar_cell_0.5_μm_thick_by_direct_absorption_percent": 22.1}, "structure": {"cell": {"a": 10.384, "b": 4.218, "c": 17.774}, "sites": [["K", "4c", 0.1835, 0.25, 0.0664], ["Ga", "4c", 0.3127, 0.25, 0.8698], ["Sb", "4c", 0.0317, 0.25, 0.5513], ["Sb", "4c", 0.3349, 0.25, 0.4], ["Sb", "4c", 0.382, 0.25, 0.7258], ["Sb", "4c", 0.4349, 0.25, 0.2514]], "relaxed_in": "r²SCAN+rVV10", "starting_structure": "a calculated one from the Materials Project"}, "ground_state": {"method": "r²SCAN+rVV10", "program": "dft", "energy_above_hull_meV_per_atom": 0, "magnetic_order": "none"}, "notes_on_the_results": {"notes": ["Every transition is moved up by 0.21 eV, which makes the least direct gap 0.76 eV, as in HSE06. That is also its band gap.", "The transition across r²SCAN+rVV10's least direct gap, at Γ, is forbidden or nearly so: its Kane energy 2|p|²/m is under 0.01 eV. The first transition at that point whose mean Kane energy is 1 eV or more lies 0.16 eV higher.", "Some polarisation reaches 1 per μm at 0.88 eV, and at 1.31 eV all of them do, a spread of 0.43 eV. By axis, it is first reached at 0.88 eV along a, 1.31 eV along b and 1.28 eV along c.", "Up to 8 eV, the mean ε₂, smoothed by 0.1 eV, has a peak of 21 at 3.1 eV.", "Light of 589 nm lies above the direct gap, so the index there is the real part of a complex one, which we haven't tested and which can change fast with the wavelength. The mean index rises by 0.2618 from 656 to 486 nm, for an Abbe number of 13.2, which doesn't count, since the crystal absorbs at or near those wavelengths.", "Sunlight (AM1.5G) offers 57.0 mA/cm² above the band gap of 0.76 eV, of which a film 500 nm thick on a mirror, with no reflection at its front, absorbs 50.2. With only the radiative loss of a perfect absorber with that gap, a film's efficiency would be 22.1%.", "Spin–orbit coupling, which is left out, narrows the least direct gap by 0.09 eV, and may move the onsets by as much.", "The onsets share the error of HSE06's gap. In our tests on 27 semiconductors to which it gave under 1 eV, HSE06 missed the measured gap by 0.2 eV on average."]}, "run_times": {"this_property": ["HSE06 single point with band energies (24 atoms, 18 k-points, bands at 5 k-points): 62 s on 32 vCPUs (AMD EPYC).", "r²SCAN+rVV10 single point with independent-particle optics (24 atoms, 42 k-points, 298 bands, k·p interpolation between the k-points): 82 s on 16 vCPUs (AMD EPYC).", "r²SCAN+rVV10 single point with independent-particle optics (24 atoms, 42 k-points, 1 k-point for the optics, 39 empty bands): 38 s on 16 vCPUs (AMD EPYC).", "Together these used 65 vCPU-minutes."]}}